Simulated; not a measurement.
{"formula": "LaAuO3", "space_group": "Pbcm", "property": "large polarons", "method": {"name": "r²SCAN, by Fröhlich's model and Feynman's solution of it, from the band masses, the Born charges and the vibrations at Γ", "program": "dft", "known_error": "In our tests on six simple semiconductors and halides, the electrons' coupling lay within 20% of the value that follows from measurements in five (listed by Devreese, arXiv:cond-mat/0004497) and was half of it in CuCl (whose measured phonon we took from memory), and holes, edges of d or f bands and compounds of Pb, Bi or Po weren't tested."}, "notes": ["Spin–orbit coupling is left out. Where an edge is made of the levels of Au, other than s levels, it can change that carrier's mass severalfold, and the other values change with the mass.", "Masses are in electron masses, at the polar phonons' energy from each band edge, and α is the Fröhlich coupling. The model leaves out short-range forces, which can trap a carrier whatever its α.", "Here k is in the reciprocal vectors of the cell that is given.", "The remaining notes are on the crystal's structure and ground state.", "In our tests on compounds of Rh, Ir, Pd, Pt or Au with oxygen or a halogen, the gap in r²SCAN was typically 30 to 50% narrower than HSE06's, which may itself be too wide."], "caution": "Some of these results are doubtful; see the notes after them.", "values": {"electron_frohlich_coupling": 5.05, "electron_polaron_binding_meV": 245, "electron_polaron_mass_m_e": null, "hole_frohlich_coupling": null, "hole_polaron_binding_meV": null, "hole_polaron_mass_m_e": null, "mean_longitudinal_polar_phonon_meV": 45}, "structure": {"cell": {"a": 4.045, "b": 13.111, "c": 5.705}, "sites": [["La", "4d", 0.235, 0.0818, 0.25], ["Au", "4d", 0.428, 0.8295, 0.25], ["O", "4c", 0.3311, 0.25, 0], ["O", "8e", 0.2438, 0.5795, 0.5061]], "relaxed_in": "r²SCAN", "starting_structure": "a measured one from the Crystallography Open Database"}, "ground_state": {"method": "r²SCAN", "program": "dft", "energy_above_hull_meV_per_atom": 0, "magnetic_order": "none"}, "notes_on_the_results": {"notes": ["ε∞ is 5.26 and ε₀ is 13.7, and 1/ε∞ − 1/ε₀, as a mean over directions, is 0.119. The longitudinal polar modes that screen most lie between 19 and 84 meV. One mean stands for them only roughly.", "Electrons, at a point near k = (0.03, 0.17, 0.33): the conductivity mass is 3.4, and α uses ⟨√m⟩² = 5.2, over 2 bands. Summed over the polar modes, α is 5.05, and with a mean phonon of 45 meV the length √(ħ/2mω) is 4.0 Å. The polaron is bound by 245 meV, and its mass is 61. With the band's anisotropy, the coupling is taken to add to the polaron's mass as α = 7.28 would in a round band. The bands' mixing, which is left out, would make the polaron heavier. By direction and band, the masses run from about 0.89 to 100 or more, so one mass stands for them only roughly. The polaron's mass counts as no value, since at so strong a coupling it rises steeply with any error in α, and the carrier may trap itself. Another valley at a point near k = (0.5, 0, 0.31), 0.13 eV further from the gap, is left out.", "Holes, at a point near k = (0, 0, 0.33): the conductivity mass is 1.7, and α uses ⟨√m⟩² = 2.0. Summed over the polar modes, α is 3.20, and with a mean phonon of 45 meV the length √(ħ/2mω) is 6.5 Å. The polaron is bound by 149 meV, and its mass is 4.1. With the band's anisotropy, the coupling is taken to add to the polaron's mass as α = 3.82 would in a round band. By direction and band, the masses run from about 1.1 to 8.1 or more, so one mass stands for them only roughly. None of these numbers for the holes counts as a value, since in r²SCAN another valley at a point near k = (0.5, 0, 0.17), or a flat stretch of the band, lies within 0.05 eV of their edge, and the model leaves that out."]}, "run_times": {"this_property": ["r²SCAN DFPT Γ-point phonons, permittivity and Born charges with their ground state (20 atoms, 48 k-points, further k-points of its own for the field's response): 2.4 min on 4 vCPUs (AMD EPYC 9R45).", "r²SCAN single point with band energies, 2 runs (20 atoms, 32 k-points): 16 s (bands at 105 k-points) and 31 s (bands at 393 k-points) on 16 vCPUs (AMD EPYC).", "r²SCAN single point with band energies, 7 runs (20 atoms, 32 k-points): from 12 s (bands at 1 k-point) to 19 s (bands at 17 k-points) on 4 vCPUs (AMD EPYC), summing to 98 s.", "Together these used 29 vCPU-minutes."]}}